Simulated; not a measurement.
{"formula": "FrPuSbO6", "space_group": "Imma", "property": "magnetic ordering temperature, exchange couplings and magnons", "method": {"name": "r²SCAN+U (U = 1 eV on Pu) fit to collinear orders' energies, with a classical Monte Carlo", "program": "The DFT code and UppASD 6.0.2", "known_error": "Our tests had too few crystals with such spins to give its error."}, "notes": ["The couplings are from the energies of collinear orders, with the relaxed crystal held. 14 runs were made, in cells of up to 36 atoms. The k-meshes have 18 to 45 points.", "The Curie–Weiss temperature is much rougher than an ordering temperature, and can have the wrong sign where couplings compete.", "With the same couplings, quantum spins S would have mean-field and Curie–Weiss temperatures (S + 1)/S times as large as these classical ones.", "With a U the couplings and magnons may still be too strong. Classical spins order too low, which can hide that in the temperature.", "The remaining notes are on the crystal's structure and ground state.", "Nearly all the compounds of Fr from which the hull is built are copies of like elements' compounds, so a missing competing phase is likelier than usual.", "With spin–orbit coupling a gap in r²SCAN+U is usually too narrow, so it needn't be nearer the real one than the gap without.", "r²SCAN+U can choose the wrong magnetic order, or give one to a crystal that really has none."], "caution": "Some of these results are doubtful; see the notes after them.", "structure": {"cell": {"a": 7.296, "b": 7.821, "c": 10.748}, "sites": [["Fr", "4e", 0, 0.25, 0.6201], ["Pu", "4a", 0, 0, 0], ["Sb", "4c", 0.25, 0.25, 0.25], ["O", "4e", 0, 0.25, 0.3166], ["O", "4e", 0, 0.25, 0.9305], ["O", "16j", 0.1959, 0.067, 0.1262]], "relaxed_in": "r²SCAN+U (U = 1 eV on Pu)", "starting_structure": "a guess, made by putting other elements into another crystal's structure, with its cell estimated from like compounds, by learned potentials and a fit to DFT's volumes"}, "values": {"neel_temperature_K": null}, "ground_state": {"method": "r²SCAN+U", "program": "dft", "energy_above_hull_meV_per_atom": 52, "magnetic_order": "antiferromagnetic"}, "notes_on_the_results": {"notes": ["Because of the f moments of Pu, none of the figures below is given as a value.", "They are fitted to E = −Σ J e·e over pairs of unit vectors, so a positive J favours parallel spins. There are 6 couplings, out to 7.8 Å, which take in those of longer bonds. Of the couplings, 4 are too small to tell from none, and taken as none. The fit misses the energies by 0.39 meV per spin, where those energies span 16 meV per spin. So large a misfit could hide weak couplings that matter, so the results are rough. The spins are Pu 2.0 μB, by the orders' net moments. Spin–orbit coupling is left out, and the functional describes the f moments of Pu badly, so what follows may be far from the truth.", "The chief couplings in meV, each with the first atom's number of such neighbours and how their spins lie: Pu–Pu −6.78 (2 at 3.91 Å, opposed), −0.43 (4 at 6.50 Å, opposed).", "All of one atom's couplings add up to: Pu +15.3 meV. In such a sum each counts as positive where it favours this order. In the model, parallel spins lie 15 meV per spin above this order, with the structure held.", "In the model this order is stable against every small turn, so no spiral, canting or other order lies lower.", "In a classical Monte Carlo (UppASD) it orders at 25 K, against 59 K in mean field. The Curie–Weiss temperature is −59 K for these classical spins.", "Magnons, by UppASD's linear spin-wave theory without anisotropy: their band is 15 meV wide, and long waves travel at 8.5 km/s in the fastest direction and 2.8 in the slowest.", "The remaining notes are on the crystal's structure and ground state.", "The ground state's moments on plutonium are the spins alone, without the orbital moments that spin–orbit coupling brings. The real moments on plutonium, and their order, may be quite different, or they may vanish."]}, "run_times": {"this_property": ["r²SCAN+U single point, 2 runs (18 atoms, 45 k-points, spin-polarised): 1.8 to 2.2 min each on 4 vCPUs (Intel Xeon).", "r²SCAN+U single point, 12 runs (36 atoms, spin-polarised): from 52 s (18 k-points) to 2.2 min (24 k-points) on 16 vCPUs, summing to 17 min.", "UppASD, classical Heisenberg Monte Carlo temperature scan with the model's ground state and spin waves (2 spins and 6 couplings per cell, supercells of some thousands of spins): 23 s on 16 vCPUs (Intel Xeon).", "Together these used 5.0 vCPU-hours."]}}